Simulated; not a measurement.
{"formula": "YCoF6", "space_group": "C2", "property": "relaxed structure and formation energy", "method": {"name": "r²SCAN+U (U = 2.3 eV on Co)", "program": "dft", "known_error": "On oxides and halides with a U in our tests, it missed measured formation enthalpies by 0.03 eV per atom and volumes by 1% on average. Its competing phases and elements may have used any of our builds. Put on one zero, their energies agreed within 0.13 meV per atom in nine of ten, but about one magnetic run in fifty ended in another state."}, "notes": ["A learned potential took the relaxation's first steps, and DFT finished it. No distortion of lower symmetry was looked for, except any that an order of spins or orbitals brings, so the crystal may be unstable against one.", "The hull is built from a list of measured and predicted phases of these elements, in the same method. Most of those were relaxed by a learned potential and then loosely by DFT, which in a few left the potential's cell as it was.", "The energies of the metals with a U, and of O₂, F₂ and Cl₂, each have a shift that is fitted to measured formation enthalpies.", "In our tests on fluorides of Cr and Co, the method favoured the metal's higher valence by about 0.2 eV per metal atom, which bears on the energy above the hull.", "A label such as F1 counts that element's sites, in the structure's order.", "The formation energy is relative to hcp Y (ferromagnetic in r²SCAN, unlike the real metal; the moments lower that metal by about 40 meV per Y atom), Co's fitted energy and F₂'s fitted energy.", "Our list of phases has no other structure of this formula, so none was compared.", "Its gap is called direct or indirect in the zone of the magnetic cell, which is twice as large as the crystal's primitive cell and folds its bands.", "In our tests on five chlorides and bromides, the gap in r²SCAN with a U was up to 1.5 eV too narrow. We have tested no fluoride, whose gap may be several eV too narrow.", "r²SCAN+U can choose the wrong magnetic order, or give one to a crystal that really has none.", "With a U, an order of the d orbitals can distort a crystal far more than it really does."], "caution": "Some of these results are doubtful; see the notes after them.", "values": {"formation_energy_eV_per_atom": -3.248, "energy_above_hull_meV_per_atom": 68, "band_gap_eV": 2.51, "gap_is_direct": false, "least_direct_gap_eV": 2.53, "density_g_per_cm3": 3.92, "volume_Å3_per_atom": 13.86, "magnetic_order": "antiferromagnetic", "kind_of_order_is_decided_in_this_method": true, "net_moment_μB_per_formula_unit": 0.0, "dimensions_of_bonding": 3, "is_polar": true, "nearest_neighbours_Å": {"Co–F": 1.9, "Y–F": 2.17}, "neighbours": {"Y": "6 F (2 at 2.17 and 4 at 2.19 Å) [YF₆ octahedron, angles 86 to 100°]", "Co": "6 F (2 at 1.90, 2 at 1.91 and 2 at 1.94 Å) [CoF₆ octahedron, angles 87 to 96°]", "F1": "1 Co at 1.91 Å and 1 Y at 2.19 Å", "F2": "1 Co at 1.90 Å and 1 Y at 2.19 Å", "F3": "1 Co at 1.94 Å and 1 Y at 2.17 Å"}, "shortest_distances_of_other_pairs_Å": {"Y–Co": 3.83}, "lowest_mixture_of_other_formulas": [{"formula": "CoF3", "space_group": "C2/c", "share_of_atoms": 0.5, "formation_energy_eV_per_atom": -2.131}, {"formula": "YF3", "space_group": "Pnma", "share_of_atoms": 0.5, "formation_energy_eV_per_atom": -4.502, "structure_is_from": "the Materials Project"}], "energy_above_that_mixture_meV_per_atom": 68}, "structure": {"cell": {"a": 5.166, "b": 8.736, "c": 4.914, "beta": 90.02}, "sites": [["Y", "2a", 0, 0, 0], ["Co", "2b", 0, 0.3366, 0.5], ["F", "4c", 0.1414, 0.182, 0.7312], ["F", "4c", 0.1612, 0.4813, 0.7326], ["F", "4c", 0.199, 0.84, 0.7352]], "relaxed_in": "r²SCAN+U (U = 2.3 eV on Co)", "before_relaxation": {"source": "a calculated one from the Alexandria database", "space_group": "P312", "cell": {"a": 5.231, "c": 4.884}, "sites": [["Y", "1a", 0, 0, 0], ["Co", "1d", "1/3", "2/3", 0.5], ["F", "6l", 0.042, 0.3571, 0.2705]]}}, "notes_on_the_results": {"notes": ["The crystal's relaxation began in space group P312 with 8 atoms in the primitive cell, and didn't keep that symmetry.", "Through its 6 F, Y shares corners with 6 Co. Through its 6 F, Co shares corners with 6 Y.", "Occupations of the d shells' natural orbitals, out of 1 for each spin, with U = 2.3 eV on Co: Co, majority 1.00 × 3, 0.99 × 2 and minority 1.00, 0.26, 0.23, 0.11, 0.10.", "The electrons with a U may settle in several states, and this is the lowest that a search found in this cell. The orbitals with a U have less symmetry than the starting structure, and the atoms were free to follow."]}, "run_times": {"relaxation_and_ground_state": ["The learned potential PET-OMat, first guess at the structure, which DFT may not use (8 atoms): 9 s on 4 vCPUs (AMD EPYC).", "r²SCAN+U single point, 3 runs (8 atoms, 96 k-points, spin-polarised): 10 to 24 s each on 4 vCPUs (AMD EPYC), summing to 49 s.", "r²SCAN+U search for the lowest filling of the orbitals, 3 runs (spin-polarised, light settings): from 15 s (16 atoms, 12 k-points) to 1.9 min (8 atoms, 3×3×3 k-mesh) on 4 vCPUs (AMD EPYC), summing to 3.0 min.", "r²SCAN+U relaxation (8 atoms, 96 k-points, spin-polarised, 6 steps): 31 s on 4 vCPUs (AMD EPYC).", "r²SCAN+U relaxation (8 atoms, 90 k-points, spin-polarised, 6 steps): 17 s on 16 vCPUs (AMD EPYC).", "r²SCAN+U single point, 12 runs: from 9 s (8 atoms, 120 k-points, light settings) to 32 s (8 atoms, 120 k-points, spin-polarised) on 4 vCPUs (AMD EPYC), summing to 3.9 min.", "r²SCAN+U single point, 6 runs (spin-polarised, light settings): from 9 s (16 atoms, 60 k-points) to 28 s (32 atoms, 36 k-points) on 16 vCPUs (AMD EPYC), summing to 96 s.", "r²SCAN+U relaxation, 5 runs: from 12 s (8 atoms, 120 k-points, 7 steps) to 68 s (8 atoms, 96 k-points, spin-polarised, 18 steps) on 16 vCPUs (AMD EPYC), summing to 2.5 min.", "r²SCAN+U single point with band energies, 2 runs (16 atoms, 168 k-points, spin-polarised): 31 s (bands at 14 k-points) and 52 s (bands at 132 k-points) on 16 vCPUs (AMD EPYC).", "Together these used 2.1 vCPU-hours."]}}